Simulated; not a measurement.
{"material": "amorphous Si₅₂Y₂₁Mg₁₇Al₁₀ oxynitride with 20% N", "nominal_atomic_percent": {"Al": 3.96, "Mg": 6.74, "N": 12.07, "O": 48.29, "Si": 20.61, "Y": 8.32}, "how_its_cells_were_made": "The learned potential PET-MAD-S 1.6 cooled 6 melts of about 100 atoms (starting temperature 3900 to 4300 K) at 85 to 94 K/ps, with its pressure corrected to DFT's, to 45% of their starting temperature, and then to 300 K in a few ps. VASP, in r²SCAN+rVV10 without spin, then relaxed each glass's atoms and volume at 0 K. Springs kept the hot anions from pairing. So fast a quench leaves more disorder than a real glass has, and the composition may really crystallise or unmix.", "cell": "Number 3 of 6. One cell's values scatter about the glass's.", "atoms_in_the_cell": {"Al": 4, "Mg": 6, "N": 12, "O": 48, "Si": 21, "Y": 8}, "structure": {"method": "A learned potential's quench, last relaxed in r²SCAN+rVV10 by our DFT code.", "cubic_cell_side_angstrom": 10.61, "positions_angstrom": {"Al": [[1.53, 7.96, 1.92], [2.9, 10.15, 5.84], [2.22, 0.87, 8.17], [9.83, 2.1, 4.85]], "Mg": [[3.21, 8.8, 9.84], [7.93, 5.81, 5.27], [8.96, 10.58, 2.57], [9.82, 2.58, 1.85], [1.64, 7.42, 5.29], [7.53, 0.99, 6.75]], "N": [[2.64, 5.49, 2.04], [2.79, 0.41, 4.23], [6.42, 0.49, 8.67], [6.04, 6.89, 5.26], [5.21, 6.11, 0.18], [3.09, 3.07, 3.27], [6.32, 9.21, 6.69], [5.21, 6.42, 2.61], [7.22, 3.24, 7.11], [7.39, 4.62, 9.54], [9.4, 0.76, 5.95], [9.86, 3.68, 8.1]], "O": [[6.55, 8.4, 1.36], [1.05, 2.38, 5.15], [6.65, 9.34, 3.93], [7.65, 5.94, 1.47], [4.8, 8.82, 8.77], [3.32, 5.18, 7.2], [1.34, 4.99, 4.43], [0.39, 7.52, 0.69], [8.46, 7.97, 10.07], [8.87, 1.8, 3.35], [2.62, 2.99, 0.49], [9.22, 8.83, 3.05], [1.91, 9.68, 1.96], [3.93, 0.16, 7.19], [0.94, 6.3, 6.7], [0.55, 1.33, 8.86], [2.6, 0.0, 9.65], [9.56, 6.31, 4.2], [6.48, 1.84, 4.99], [4.66, 3.17, 6.33], [0.87, 1.67, 2.66], [1.38, 10.51, 6.83], [8.44, 5.7, 7.12], [0.05, 8.81, 5.53], [6.29, 4.4, 4.51], [8.55, 1.82, 9.44], [10.42, 4.43, 2.39], [2.68, 2.67, 7.88], [3.48, 0.99, 1.68], [9.59, 3.93, 4.93], [8.04, 3.37, 1.21], [6.87, 0.31, 1.93], [4.52, 9.49, 2.58], [2.43, 7.67, 8.45], [0.88, 7.63, 3.52], [3.2, 8.45, 5.63], [10.39, 7.21, 8.77], [9.61, 5.52, 0.01], [6.05, 6.42, 8.19], [10.58, 2.89, 0.09], [5.23, 2.88, 1.32], [3.78, 5.44, 4.55], [3.11, 7.69, 0.93], [9.47, 9.58, 7.88], [4.89, 4.0, 8.95], [8.34, 7.98, 5.43], [9.76, 0.3, 0.82], [1.46, 5.25, 9.05]], "Si": [[5.82, 5.38, 9.36], [3.93, 6.35, 1.4], [8.2, 4.79, 0.44], [3.18, 10.37, 2.72], [10.33, 10.14, 6.56], [6.18, 3.2, 5.81], [3.89, 3.75, 7.63], [6.13, 9.55, 2.43], [2.73, 4.72, 3.53], [10.04, 2.45, 9.2], [5.31, 5.85, 4.2], [9.82, 7.14, 10.29], [5.36, 10.05, 7.87], [3.65, 2.62, 1.66], [6.3, 6.79, 1.37], [6.74, 8.45, 5.27], [1.23, 6.64, 8.26], [10.38, 4.92, 3.89], [9.87, 8.03, 4.23], [1.95, 1.87, 3.88], [8.29, 4.28, 7.9]], "Y": [[6.79, 2.37, 2.9], [6.42, 2.37, 9.76], [8.07, 7.72, 7.77], [1.3, 0.91, 0.51], [8.51, 10.27, 9.83], [1.06, 4.1, 6.84], [4.33, 7.3, 7.13], [1.18, 4.67, 0.47]]}}, "density": {"method": "The volume that VASP's r²SCAN+rVV10 gave after the learned potential's quench.", "known_error": "It was 4% from the measured density (root mean square) in 45 oxide glasses and dense films.", "g_per_cm3": 3.46}, "thermal_conductivity": {"method": "Calculated by the harmonic theory of Allen and Feldman, in r²SCAN+rVV10 without spin, by our plane-wave PAW DFT code. That relaxed the cell's atoms again at its volume, to 0.003 eV/Å, and found its force constants by perturbation theory, at 500 eV and Γ. They were interpolated to 4×4×4 wavevectors, with the long-ranged forces of the Born charges. A mode's diffusivity sums its couplings to the others by the heat flux, and we gave that sum's delta function a Gaussian's standard deviation of 1.4 meV, which is four spacings of the lower half of the modes. The modes have Bose–Einstein statistics, and the structure is frozen at every temperature. Anharmonicity, the long free paths of sound waves, any electrons' heat and a film's interfaces are left out.", "known_error": "It usually reads low, and it failed its check on films. For about 55 bulk oxide glasses at room temperature, it gave a median 0.8 of the measured value, and 0.65 to 1.1 for eight in ten. About a quarter of those were measured as diffusivities, which we multiplied by our own heat capacities. For 19 oxide and nitride films the median was 0.8 too, but that range was 0.5 to 1.6, and it predicted the changes between one laboratory's films no better than assuming none. In–Zn and In–Ga–Zn oxides read 0.45 to 0.75, and no oxide of Hf or Zr could be checked. Other temperatures are nearly unchecked, and the cold values can be much lower still, as Si₃N₄'s was at 100 K.", "at_300_k_w_per_m_k": 1.02, "along_x_y_and_z_at_300_k_w_per_m_k": [1.03, 1.1, 0.927], "by_temperature_w_per_m_k": {"100 K": 0.467, "150 K": 0.68, "200 K": 0.832, "250 K": 0.94, "300 K": 1.02, "400 K": 1.12, "500 K": 1.18, "600 K": 1.22}}, "dielectric_response": {"method": "Perturbation theory in r²SCAN+rVV10 by our DFT code, on a shifted 2×2×2 mesh, with the ions' part from the harmonic modes at Γ. One soft mode can dominate that part in a cell.", "known_error": "These weren't themselves checked against measurements. In 356 oxide cells both constants were a median 2% above those of a method in VASP, whose static constant erred by about 25% against measured oxides. That one was 1.6 to 1.8 times too high for five of nine films with much La or Zr, and only 0.4 to 0.6 of the four highest measured constants, those of Nb₂O₅, SrTa₂O₆, LaLuO₃ and a bismuth borate.", "electronic_dielectric_constant": 3.18, "static_dielectric_constant": 12.4, "mean_born_charges_e": {"Al": 2.89, "Mg": 2.05, "N": -2.29, "O": -1.94, "Si": 3.22, "Y": 3.64}}, "run_times": ["r²SCAN+rVV10 relaxation, perturbation theory with a field and Allen–Feldman sums in our DFT code (99 atoms): 436 s on 16 vCPUs (AMD EPYC)."]}